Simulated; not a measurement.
{"formula": "Ni6PtB3", "space_group": "P2_1/m", "property": "Bader charges", "method": {"name": "r²SCAN, with Bader's analysis of the density", "program": "our DFT code", "known_error": "In our tests on over 100 crystals, our DFT code's and VASP's mean charges of an element differed by 0.01 e in the median, and by about 0.3 e at most, in perchlorates, where our DFT code's match a calculation with all the electrons."}, "notes": ["Sites are numbered by element in the order of the structure's list, and are given only where an element's atoms differ by 0.05 e or more.", "A Bader charge is not an oxidation state: in a salt it's usually smaller, and in an alloy it also counts how the atoms share the space.", "Our own script averages the atoms' charges, and gives any maximum of the density on a bond between two like atoms of a non-metal or metalloid to those atoms.", "Electrons between the atoms, as in an electride, count as an atom's unless the density has a maximum there.", "The values leave out spin–orbit coupling."], "structure": {"cell": {"a": 7.831, "b": 3.031, "c": 8.295, "beta": 93.46}, "sites": [["Ni", "2e", 0.0579, 0.25, 0.4074], ["Ni", "2e", 0.1207, 0.25, 0.9514], ["Ni", "2e", 0.3506, 0.25, 0.5424], ["Ni", "2e", 0.6241, 0.25, -0.0004], ["Ni", "2e", 0.7796, 0.25, 0.2652], ["Ni", "2e", 0.8325, 0.25, 0.7887], ["Pt", "2e", 0.4482, 0.25, 0.26], ["B", "2e", 0.007, 0.25, 0.1653], ["B", "2e", 0.3808, 0.25, 0.8339], ["B", "2e", 0.8016, 0.25, 0.5184]], "relaxed_in": "r²SCAN", "starting_structure": "a calculated one from the Alexandria database"}, "values": {"mean_charges_e": {"Ni": 0.14, "Pt": -0.51, "B": -0.1}, "charges_of_unlike_sites_e": {"Ni1": 0.07, "Ni2": 0.17, "Ni3": 0.17, "Ni4": 0.14, "Ni5": 0.14, "Ni6": 0.13, "B1": -0.17, "B2": -0.01, "B3": -0.13}, "mean_basin_volumes_Å3": {"Ni": 10.0, "Pt": 17.0, "B": 7.1}}, "ground_state": {"method": "r²SCAN", "program": "our DFT code", "energy_above_hull_meV_per_atom": 77, "magnetic_order": "none"}, "run_times": {"this_property": ["Our DFT code, r²SCAN single point with Bader charges (20 atoms, 448 k-points): 31 s on 16 vCPUs (AMD EPYC)."]}}